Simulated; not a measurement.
{"formula": "TiV2Pt", "space_group": "Ama2", "property": "electric field gradients and quadrupole couplings", "method": {"name": "r²SCAN", "program": "dft", "known_error": "These runs use the DFT code's usual PAW data, as the ground state did."}, "notes": ["The gradients are for atoms at rest. Vzz is the tensor's principal value of largest size. A coupling is the size of eQVzz/h, for the isotope's tabulated quadrupole moment Q (Stone, IAEA, INDC(NDS)-0833, 2021). A site's number counts its element's sites in the structure's order.", "Spin–orbit coupling is left out, which can move the gradients at and beside Pt. In our tests it moved some heavy elements' by next to nothing, and Bi's in Bi₂Se₃ by over half.", "We haven't compared a gradient at Pt with measurement, so the known error doesn't cover it.", "The gradients are those of the magnetic state, whose order, uneven filling of the orbitals or slight distortion can give a site a gradient or an asymmetry that the structure's symmetry forbids. Where it makes a site's atoms differ, the largest is given. An NQR line leaves out the hyperfine field of that order, which would split it."], "caution": "Some of these results are doubtful; see the notes after them.", "structure": {"cell": {"a": 4.842, "b": 6.9, "c": 6.892}, "sites": [["Ti", "4b", 0.25, 0.127, 0], ["V", "4a", 0, 0, 0.3777], ["V", "4b", 0.25, 0.3764, 0.2485], ["Pt", "4b", 0.25, 0.2508, 0.6252]], "relaxed_in": "r²SCAN", "starting_structure": "a calculated one from the Open Quantum Materials Database"}, "values": {"sites": {"Ti": {"Vzz_1e21_V_per_m2": 2.83, "asymmetry": 0.22, "isotope": "49Ti", "quadrupole_coupling_size_MHz": 16.9, "highest_NQR_line_MHz": 3.61}, "V1": {"Vzz_1e21_V_per_m2": 0.43, "asymmetry": 0.25, "isotope": "51V", "quadrupole_coupling_size_MHz": 0.535, "highest_NQR_line_MHz": 0.114}, "V2": {"Vzz_1e21_V_per_m2": 2.1, "asymmetry": 0.38, "isotope": "51V", "quadrupole_coupling_size_MHz": 2.64, "highest_NQR_line_MHz": 0.557}, "Pt": {"Vzz_1e21_V_per_m2": 1.61, "asymmetry": 0.35, "Vzz_axis": "at 64° to its shortest bond (to Ti)"}}}, "ground_state": {"method": "r²SCAN", "program": "dft", "energy_above_hull_meV_per_atom": 7, "magnetic_order": "antiferromagnetic", "kind_of_order_is_decided_in_this_method": false}, "notes_on_the_results": {"notes": ["By Löwdin's projections in the DFT code, Pt's d orbitals hold 8.79 electrons, and dxy + dx²−y² − (dxz + dyz)/2 − dz² is −0.01, with z along the axis of Vzz. These counts move charge from anions to cations, so they compare only between sites with like neighbours, and to about 0.03 electron. A positive imbalance makes Vzz more positive, but uneven p orbitals, which aren't counted, often outweigh it.", "The gradient at Pt is what is left of large parts that cancel.", "At Ti, V1 and V2, a coarser mesh of k-points may change the gradient by up to a quarter, or by 0.04 × 10²¹ V/m² where it is small.", "The remaining notes are on the crystal's structure and ground state.", "The magnetic order is undecided, since the lowest states are too close to rank with confidence. DFT often gives a metal weak moments that the real one lacks, so this one's may not be real."]}, "run_times": {"this_property": ["r²SCAN single point with electric field gradients (16 atoms, 840 k-points, spin-polarised): 87 s on 16 vCPUs (AMD EPYC).", "r²SCAN single point with electric field gradients on a coarser k-mesh as a check (16 atoms, 350 k-points, spin-polarised): 58 s on 16 vCPUs (Intel Xeon).", "r²SCAN single point (16 atoms, 350 k-points, spin-polarised): 96 s on 16 vCPUs (AMD EPYC).", "Together these used 64 vCPU-minutes."]}}